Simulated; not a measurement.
{"fragment": "CHCHCHC", "formula": "C4H3", "covered_by": "O*, 10 in the cell, or 9.8 a nm²", "face": "Ru(0001)", "about": "Part of a network of reactions for the thermal atomic layer deposition of Ru on itself. The slab was cut from the crystal at rev-vdW-DF2's lattice (a = 2.711, c = 4.276 Å), and is 6.4 Å thick, with its lowest 50% of atoms held. In rev-vdW-DF2's tests of this slab with Cl, CO and an adatom, a finer k-mesh than the energies' moved an energy of adsorption by up to 0.01 eV (0.5%), a wider cell (where the site was the same) by 0.01 eV (0.6%), and more held layers by 0.07 eV (3.3%), where the percentages are of those energies' mean size.", "method": "Plane-wave PAW DFT in our DFT code. rev-vdW-DF2 made the structures and vibrations, from starts that learned potentials proposed, and r²SCAN+rVV10, optB88-vdW and RPBE are single points on those structures. optB88-vdW is close kin to rev-vdW-DF2, so their agreement shows little. RPBE has no dispersion, so it binds large fragments too weakly, to the slab and to each other. A star marks what is adsorbed. Energies are electronic, with no zero-point energy unless they say so. PET-MAD ran with D3 dispersion. The slab is Ru64, with its lowest 32 atoms held, in a cell of 1.02 nm² by 22.5 Å, with a dipole correction. Its k-mesh is 2×2 shifted for structures and 3×3 shifted for energies, which are extrapolated from a Gaussian smearing of 0.2 eV. Each energy had a search for lower electronic states. rev-vdW-DF2's also tested for a magnet, and the other methods have spin only where it found one. In a bond or a structure the slab's atoms are marked (s) and the layer's (l), and z is from the slab's highest atom under the layer alone. Atoms count as bonded within 1.22 times the sum of their covalent radii plus 0.1 Å, and hollows of different stacking aren't told apart. Wavenumbers are with the slab held still, so by the reduced mass the stretch of a bond to one of its atoms is too low, by up to about half where that atom is much the lighter. The layer is held still too, so the stretch of a heavy atom's bond to one of its light atoms can be several times too low. The layer's copies are spectators, and whatever the equation names is added to them. Every structure has that same count, which stay whole on the slab but are arranged anew, and its energy is taken against the layer alone, as its own search arranged it, which needn't be the lowest way. What is added can squeeze the spectators into the rest of a small cell, which can cost more than on a wide face at this coverage. Only a metal atom that is added, bare or in a complex, may bond to spectators, and not if one of its ligands is their like. Any other bond to one counts as another species, and so as another step. Whether such a layer would form, or last at a process's temperature, isn't tested here.", "the_layer_alone_in_rev-vdW-DF2": {"copies_by_their_bonds": {"O to 3 Ru": 10}}, "known_errors": ["Against 9 binding energies of H, O and small molecules on Ru, Rh and Ir, derived from measurements, the mean absolute error was 0.33 eV (29% of the mean size) in rev-vdW-DF2, 0.49 (43%) in r²SCAN+rVV10, 0.33 (29%) in optB88-vdW and 0.29 (25%) in RPBE. In rev-vdW-DF2, all of them were too strong. RPBE's error is mostly that of NH₃ and two alkanes, which it binds too weakly or not at all. In rev-vdW-DF2, 7 differences between them of over 0.2 eV (0.61 on average) were 25% off, and 100% had the right sign. So rev-vdW-DF2 missed our pass mark (0.2 eV and 25%, with differences under 50% off and 85% right in sign). Trends between faces are barely tested. No measured case had a halogen, a precursor or a large ligand, or was on Mo or a compound.", "That check is of clean faces. Among spectators only two values were checked, water's binding among O on Ru and CO's barrier to burning among O on Rh (with 0.44 of a layer, against the measured 0.5), and the mean absolute error was 0.18 eV (20% of the mean size) in rev-vdW-DF2, 0.33 (37%) in r²SCAN+rVV10, 0.18 (21%) in optB88-vdW and 0.27 (30%) in RPBE. These are too few for a pass.", "A lower arrangement may exist. A fragment that is no step's reactant has seldom had such a start.", "Of 161 random states and tops on covered faces, a search twice as long from another seed found one lower by over 0.1 eV for 29 (18%), by 1.12 eV at most, and only a higher one for 25. It found one for 1 of the 2 that had none.", "In 14 random cases with no spin in the narrower cells, VASP's r²SCAN+rVV10 gave the saddles' heights over their two ends within 0.008 eV of this program's on average (1.0% of their mean size), and 0.04 eV at worst."], "search": "The learned potential PET-MAD relaxed 56 starts, and then 32 changes to the lowest. Some were set aside, as it broke up (6 starts); it bonded to a spectator (2 starts). Another learned potential relaxed the lowest again. DFT relaxed 4 of the proposed structures.", "reaction": "4 CH4(g) → CHCHCHC* + 6.5 H2(g)", "its_energy_eV": {"covered": {"rev-vdW-DF2": 4.57, "r²SCAN+rVV10": 4.95, "optB88-vdW": 4.73, "RPBE": 6.33, "range": "1.76 eV, 34% of their mean size (0.38 eV without RPBE)", "signs": "agree"}, "clean": {"rev-vdW-DF2": 3.01, "r²SCAN+rVV10": 3.36, "optB88-vdW": 3.21, "RPBE": 4.56}}, "rise_from_the_clean_face_eV": {"rev-vdW-DF2": 1.56, "r²SCAN+rVV10": 1.6, "optB88-vdW": 1.52, "RPBE": 1.77, "range": "0.25 eV, 16% of their mean size (0.08 eV without RPBE)", "signs": "agree"}, "in_rev-vdW-DF2": {"bonded": "C to 3 Ru; C to 1 Ru (×2); C to 2 Ru", "bonded_on_the_clean_face": "C to 3 Ru (×2); C to 1 Ru (×2)", "bonds_to_the_slab_Å": {"C1–Ru(s)": [1.94, 1.99, 2.06], "C2–Ru(s)": [2.22], "C4–Ru(s)": [2.45], "C6–Ru(s)": [2.08, 2.09]}, "own_bonds_Å": {"C1–C2": 1.42, "C2–H3": 1.09, "C2–C4": 1.44, "C4–H5": 1.1, "C4–C6": 1.43, "C6–H7": 1.09}, "bader_charge_e": -0.48, "bader_charges_e": {"C1": -0.4, "C2": -0.07, "H3": 0.11, "C4": -0.04, "H5": 0.1, "C6": -0.27, "H7": 0.1}, "work_function_eV": {"the_layer_alone": 6.38, "with_it": 5.62}, "wavenumbers_cm-1": "176 209 336 383 472 533 563 605 771 789 800 875 997 1083 1139 1191 1327 1358 3036 3052 3080", "to_the_nearest_spectators_Å": ["H7–O(l) 2.46", "H7–O(l) 2.58", "C1–O(l) 2.60"], "structure_Å": "C1 0.00 0.00 1.18; C2 -1.09 -0.36 2.02; H3 -1.15 -1.28 2.61; C4 -1.93 0.79 2.22; H5 -2.76 0.78 2.92; C6 -1.43 2.01 1.66; H7 -1.53 2.93 2.25; Ru(s) 1.34 -0.70 -0.04; Ru(s) -0.07 1.68 0.11; Ru(s) -1.43 -0.66 -0.15; Ru(s) -2.73 1.65 0.07; O(l) -2.77 4.76 1.18; O(l) -0.02 4.76 1.21; O(l) 1.23 -2.29 1.19"}, "run_times": ["a search for a fragment's layers with the learned potential PET-MAD (82 atoms): 707 s on 16 vCPUs (AMD EPYC).", "anneals by molecular dynamics, and relaxations with a learned potential, and not DFT (74 atoms): 107 s on one shared H100.", "relaxations with a learned potential, and not DFT, 2 runs (74 to 81 atoms): 1 s each on one shared H100.", "rev-vdW-DF2 relaxation of a slab in our DFT code, 8 runs (74 to 81 atoms): 36 to 233 s each on 16 vCPUs (AMD EPYC, Intel Xeon).", "rev-vdW-DF2 single point on a slab in our DFT code, with a search for lower electronic states, 3 runs (74 to 81 atoms): 18 to 429 s each on 16 vCPUs (AMD EPYC, Intel Xeon).", "a search for a fragment's poses with the learned potential PET-MAD (71 atoms): 184 s on 16 vCPUs (AMD EPYC).", "a search for a fragment's poses among spectators with the learned potential PET-MAD (81 atoms): 182 s on 16 vCPUs (AMD EPYC).", "r²SCAN+rVV10 single point on a slab in our DFT code, with a search for lower electronic states, 2 runs (74 to 81 atoms): 125 to 341 s each on 16 vCPUs (AMD EPYC, Intel Xeon).", "optB88-vdW single point on a slab in our DFT code, with a search for lower electronic states, 2 runs (74 to 81 atoms): 40 to 96 s each on 16 vCPUs (AMD EPYC, Intel Xeon).", "RPBE single point on a slab in our DFT code, with a search for lower electronic states, 2 runs (74 to 81 atoms): 33 to 55 s each on 16 vCPUs (AMD EPYC, Intel Xeon).", "rev-vdW-DF2 force constants of an adsorbate by finite differences in our DFT code, 2 runs (81 atoms): 444 to 463 s each on 16 vCPUs (Intel Xeon)."]}